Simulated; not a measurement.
{"formula": "BaPd2SbP", "space_group": "I4/mmm", "property": "band gap", "method": {"name": "HSE06, without phonons or spin–orbit coupling, but for the values that name the coupling", "program": "dft", "known_error": "In our tests HSE06 closed several narrow gaps, of up to 0.3 eV, and an optical one of 0.75 eV. A zero can also be false where the real crystal has a lower symmetry."}, "values": {"band_gap_eV": 0.0, "band_gap_with_spin_orbit_eV": 0.0}, "structure": {"cell": {"a": 4.58, "c": 21.191}, "sites": [["Ba", "4e", 0, 0, 0.1334], ["Pd", "4c", 0, 0.5, 0], ["Pd", "4e", 0, 0, 0.2933], ["Sb", "4e", 0, 0, 0.4289], ["P", "4d", 0, 0.5, 0.25]], "relaxed_in": "r²SCAN", "starting_structure": "a calculated one, made by putting other elements into a structure from the Materials Project or the Crystallography Open Database and relaxing it with the learned potential PET-OMat"}, "ground_state": {"method": "r²SCAN", "program": "dft", "energy_above_hull_meV_per_atom": 31, "band_gap_eV": 0.0, "band_gap_with_spin_orbit_eV": 0.0, "magnetic_order": "none"}, "notes_on_the_results": {"notes": ["When HSE06 is made self-consistent with spin–orbit coupling, there is still no gap."]}, "run_times": {"this_property": ["HSE06 single point with band energies (10 atoms, 72 k-points, bands at 4 k-points): 26 s on 16 vCPUs (AMD EPYC).", "r²SCAN+SOC single point with band energies (10 atoms, 147 k-points, with a search for the band edges over many further k-points): 30 s on 16 vCPUs (AMD EPYC).", "HSE06+SOC single point with band energies (10 atoms, 72 k-points, bands at 3 k-points): 1.9 min on 32 vCPUs (AMD EPYC).", "Together these used 76 vCPU-minutes."]}}